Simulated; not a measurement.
{"formula": "Mg8Rh2Ir", "space_group": "C2/m", "property": "orbital make-up of the electronic states", "method": {"name": "r²SCAN, with Löwdin's projections of the states", "program": "our DFT code", "known_error": "In our tests on 61 crystals, our DFT code and VASP agreed within 0.05 eV on a centre and 1 point on a share nine times in ten, but another choice of orbitals often changes a share by 10 to 60% of itself, and typically moves a centre by 0.1 eV, or by 0.3 for an early metal's d and 0.7 for a metal's p."}, "notes": ["Our DFT code projects the states on free atoms' orbitals, made orthogonal by Löwdin's method, and our own script averages over energy, so counts and shares are approximate.", "A shell's centre is the mean energy of the middle 80% of its filled states, over all its element's atoms, and its marks are the means around their 10% and 90% points. Its count includes its share of the bonds, so a formally empty shell has one too.", "Energies are from the Fermi level, and states are counted down to −12 eV. A shell may have gaps between its marks, so its centre is a mean and needn't be a level. Weight in a distant band can pull a mark far out, and the centre too.", "Densities of states are of both spins, and are converged to about 5%, except beside narrow peaks and in dips. Those at the Fermi level are averaged over about 0.1 eV, so beside a steep edge they take in its tail.", "These states are calculated without spin–orbit coupling, which would split Ir 5d."], "caution": "Some of these results are doubtful; see the notes after them.", "values": {"filled_shells": {"Rh 4d": {"electrons_per_atom": 9.0, "centre_eV": -2.1, "lower_mark_eV": -3.3, "upper_mark_eV": -1.2}, "Ir 5d": {"electrons_per_atom": 8.7, "centre_eV": -2.16, "lower_mark_eV": -3.4, "upper_mark_eV": -1.2}}, "states_at_the_fermi_level_per_eV_per_atom": 0.31, "mean_states_per_eV_per_atom_in_ranges_from_the_fermi_level": {"−1.5 to 0 eV": 0.49, "−0.3 to 0 eV": 0.37, "0 to 0.3 eV": 0.29, "0 to 1.5 eV": 0.32}, "shares_at_the_fermi_level_percent": {"Rh 4d": 17, "Ir 5d": 10, "the rest": 73}, "states_at_the_fermi_level_per_eV_per_atom_of_its_element": {"Rh 4d": 0.28, "Ir 5d": 0.34}}, "structure": {"cell": {"a": 13.839, "b": 4.454, "c": 6.948, "beta": 118.31}, "sites": [["Mg", "4i", 0.1202, 0, 0.4427], ["Mg", "4i", 0.172, 0, 0.9097], ["Mg", "4i", 0.3532, 0, 0.8007], ["Mg", "4i", 0.4667, 0, 0.2746], ["Rh", "4i", 0.2886, 0, 0.3439], ["Ir", "2a", 0, 0, 0]], "relaxed_in": "r²SCAN", "starting_structure": "a calculated one from the Alexandria database"}, "ground_state": {"method": "r²SCAN", "program": "our DFT code", "energy_above_hull_meV_per_atom": 30, "magnetic_order": "none"}, "notes_on_the_results": {"notes": ["Within 1.5 eV of the Fermi level the density of states, per eV and atom and averaged over about 0.1 eV, is highest (1.09) at the lower end of that range. Within 1.5 eV of the Fermi level it is lowest (0.28) at +0.15 eV.", "The rest of the states lies in shells that aren't named, such as most elements' outer s, or in no orbital, as between the atoms. At the Fermi level it is so large that the named shells are a poor description. Most metals' empty p shells aren't projected on, so their neighbours' counts and shares take in part of that weight."]}, "run_times": {"this_property": ["Our DFT code, r²SCAN single point with density of states (11 atoms, 486 k-points, 2,816-point k-mesh for the density of states): 55 s on 16 vCPUs (AMD EPYC)."]}}